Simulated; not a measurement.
{"formula": "Rb3AcNp2O9", "space_group": "P-3m1", "property": "altermagnetism and spin splitting", "method": {"name": "r²SCAN+U (U = 1 eV on Np)", "program": "dft", "known_error": "Its classing of a given order agreed with a second analysis for all 137 antiferromagnets in our tests, so it is as sure as the calculated order and structure."}, "notes": ["In the calculated order, spins are opposed in all of the Np–Np pairs at 4.32 Å and in none at 6.24 Å. The real crystal's pattern can be another.", "The values leave out spin–orbit coupling.", "The remaining notes are on the crystal's structure and ground state.", "The moments on neptunium are the spins alone, without the orbital moment, which opposes the spin and is usually as large or larger. The real moments on neptunium, and their order, may be quite different, or they may vanish.", "With spin–orbit coupling a gap in r²SCAN+U is usually too narrow, so it needn't be nearer the real one than the gap without.", "r²SCAN+U can choose the wrong magnetic order, or give one to a crystal that really has none."], "structure": {"cell": {"a": 6.24, "c": 7.693}, "sites": [["Rb", "1a", 0, 0, 0], ["Rb", "2d", "1/3", "2/3", 0.3319], ["Ac", "1b", 0, 0, 0.5], ["Np", "2d", "1/3", "2/3", 0.8445], ["O", "3e", 0.5, 0, 0], ["O", "6i", 0.1823, 0.8177, 0.6925]], "relaxed_in": "r²SCAN+U (U = 1 eV on Np)", "starting_structure": "a calculated one from the Alexandria database"}, "values": {"is_altermagnet": false, "largest_spin_moment_within_a_sphere_μB": 1.08}, "ground_state": {"method": "r²SCAN+U", "program": "dft", "energy_above_hull_meV_per_atom": 26, "magnetic_order": "antiferromagnetic"}, "notes_on_the_results": {"notes": ["It isn't an altermagnet, since an inversion takes one spin's atoms to the other's, which makes the two spins' bands the same at every k-point. None of the orders that were searched is one."]}}